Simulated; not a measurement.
{"material": "amorphous SiO₂/largely crystalline HfO₂ with an oxide layer of 75% Sc and 25% Sm", "family": "dipole layers between amorphous silica and largely crystalline hafnia", "design": {"dopant": "Sm", "codopant": "Sc", "share": 75}, "added_cations_1e14_per_cm2": {"Sc": 5.44, "Sm": 1.81}, "method": "Learned potentials made this structure. NEP89 quenched the two films, and PET-MAD relaxed them, and then, with every mass set to 25 u, melted the middle of the stack at 5000 K, held it at 3200 K for 4.5 ps, cooled it to 1400 K in 9 ps and then to 100 K, and relaxed it. r²SCAN in our DFT code at 500 eV (PAW, Γ point, dipole correction) then relaxed it for up to 12 steps, towards 0.12 eV/Å. Atoms tagged 0 stayed where the potentials put them, and those tagged 2 moved as one body. The undoped stacks' and crystalline oxides' values were calculated beforehand in our DFT code, with the same PAW files. A threshold shift is the vacuum step of a blank, which is the same stack with a layer of HfO₂, less this stack's. The learned potential is poor for open 4f shells, so it melted Y in place of Sm, and only the DFT relaxation tells the two apart. There Sm is trivalent, with its 4f electrons held in the core, so their levels are left out of the gap.", "check_against_measurements": "This method missed its check: for six elements, differences between mean shifts were 0.32 V off, where 0.25 was allowed and predicting no change gives 0.44. That supports a large change's direction, and not its size. The other quantities are unchecked. Measured with Sc alone, in other stacks: −0.05 V for a whole film of its oxide, with fixed charge taken out (Adachi et al., ECS Transactions 11(4), 157, 2007). No measured shift was compared for Sm.", "limits": "There is no silicon channel, gate metal or fixed charge, and the layer was put at the interface by hand. The potentials have no explicit long-range electrostatics. PET-MAD's energies favour large dipoles more than r²SCAN's do, so it probably exaggerates differences between layers. The slab's free faces can set its gap. The melt's height is fixed by an assumed volume for each oxide, which the added thickness mostly repeats.", "note": "This is one small glass. Its step scatters from glass to glass by 0.6 to 1.2 V, depending on the layer, so only the mean of many is a prediction. A state's shares are as our DFT code divides it among the atoms, and another division would give other shares.", "caution": "Some of these results are doubtful; see the notes after them.", "zero_of_the_shifts": "The blank only adds HfO₂ to HfO₂, which should shift nothing, yet its vacuum step lies 0.26 ± 0.05 V from that of the stack with no layer, for an unknown cause. So the zero of these shifts is unsure by about that much, and those from the blank were mostly more negative than the measured ones. This layer's mean shift is negative from the blank and positive from the stack with no layer, so the calculation doesn't show which way it moves a threshold.", "threshold_shift_of_all_cells_V": {"mean": -0.193, "standard_error": 0.064, "cells": 128, "mean_from_the_stack_with_no_layer": 0.072}, "r2SCAN": {"vacuum_step_hafnia_less_silica_eV": -1.541, "slab_gap_eV": 3.356, "highest_filled_state_shares": {"Si": 0.02, "O": 0.94, "Hf": 0.01, "Sm": 0.0, "Sc": 0.03}, "lowest_empty_state_shares": {"Si": 0.0, "O": 0.45, "Hf": 0.53, "Sm": 0.0, "Sc": 0.02}, "threshold_shift_V": 0.001, "largest_force_left_eV_per_angstrom": 0.064, "dopants": {"Sc": {"effective_coordination_number": 4.57, "oxygen_bond_angstrom": 2.055, "share_of_its_oxygens_on_Si": 0.37, "share_of_its_oxygens_on_Hf": 0.78}, "Sm": {"effective_coordination_number": 4.38, "oxygen_bond_angstrom": 2.288, "share_of_its_oxygens_on_Si": 0.4, "share_of_its_oxygens_on_Hf": 0.6}}, "Si_O_Si_bridges": 41, "oxygens_on_one_Si": 14, "O_O_bonds": 0}, "structure_from_the_learned_potentials": {"cell_angstrom": [10.5, 10.5, 29.0], "elements": "Si O Si O O O O Si Si Si O Si Si O O O O O Si O O O Si Si O O Si O O Si Si O Si O O O O O Si O O Si O O O O O Si Si O O O O Si Si O O O O O O Si Si O O O O Si O Si O O O Hf Hf O Hf Hf O Hf Hf O O O O O O O O O Hf Hf Hf O O O O O O O Hf Hf Hf Hf O O O O Hf O O O Hf O O Hf O O O O O Hf O O O O O Hf O O O O Hf O Hf Hf Hf Hf O O O O O Hf Sm Sc O O Sm Sc O O Sc O O O O Sc O Sc O Sc O O", "tags": "11111001000011011001110101010110000100111000010100101100000111001011101122211121121121111122211112121112121211111212221211212212111211111211122111111111111111111111", "positions_angstrom": [[7.236, 6.969, 9.825], [9.174, 0.138, 14.266], [1.739, 4.435, 10.576], [3.411, 1.333, 12.029], [7.253, 0.42, 9.816], [4.228, 0.771, 5.978], [3.615, 0.023, 8.333], [9.926, 5.825, 9.917], [8.544, 1.323, 6.094], [1.654, 8.799, 6.598], [7.317, 7.693, 6.075], [6.32, 3.353, 6.13], [6.91, 5.889, 12.457], [7.146, 3.288, 9.966], [10.498, 6.438, 8.519], [6.36, 6.151, 10.932], [8.794, 6.878, 10.303], [3.289, 8.769, 6.429], [4.272, 9.977, 6.948], [6.814, 8.497, 10.03], [0.792, 0.573, 12.08], [8.491, 3.385, 17.721], [1.027, 1.058, 5.81], [5.8, 3.255, 9.111], [3.034, 5.487, 7.995], [4.665, 2.442, 9.962], [7.544, 6.204, 6.718], [0.744, 5.749, 10.941], [8.376, 9.32, 7.958], [4.754, 2.313, 11.607], [8.273, 3.53, 11.1], [3.107, 3.1, 7.104], [0.102, 6.146, 6.94], [7.594, 2.522, 5.546], [7.888, 10.376, 5.678], [8.827, 2.271, 11.902], [9.104, 5.886, 6.411], [1.35, 9.315, 8.14], [1.903, 1.578, 11.439], [9.826, 10.405, 9.865], [9.372, 4.326, 10.133], [2.081, 4.222, 7.64], [1.308, 1.248, 7.415], [0.946, 4.78, 6.632], [2.177, 1.953, 5.031], [1.566, 3.159, 11.559], [8.712, 1.345, 7.738], [6.654, 9.861, 10.926], [7.343, 9.203, 6.678], [6.665, 4.953, 6.138], [6.148, 1.679, 11.968], [1.139, 9.95, 5.551], [5.09, 9.854, 11.365], [3.994, 5.716, 9.269], [8.544, 0.18, 8.862], [5.803, 9.532, 7.07], [6.145, 2.661, 7.609], [0.892, 7.412, 6.29], [7.179, 6.339, 8.297], [7.747, 4.508, 12.317], [1.406, 3.856, 9.085], [0.257, 9.826, 11.074], [2.012, 0.276, 8.526], [4.918, 3.121, 5.293], [3.18, 5.144, 10.58], [10.025, 1.533, 5.449], [1.893, 1.062, 9.899], [8.61, 6.618, 16.161], [5.236, 4.752, 8.933], [3.613, 2.255, 5.804], [4.234, 7.276, 9.483], [1.564, 8.951, 10.665], [2.074, 9.602, 22.12], [9.08, 7.93, 23.25], [0.341, 5.494, 21.642], [0.295, 6.252, 19.736], [9.129, 2.433, 20.918], [8.7, 8.735, 13.568], [9.09, 4.504, 22.147], [3.749, 5.653, 17.626], [5.734, 7.762, 19.41], [7.331, 6.686, 23.378], [4.513, 3.688, 12.374], [5.428, 7.131, 17.606], [5.578, 1.538, 22.824], [3.854, 6.478, 19.654], [7.37, 6.189, 19.6], [4.187, 5.841, 15.697], [2.445, 0.01, 14.476], [5.238, 9.641, 19.098], [3.821, 0.203, 22.657], [7.322, 0.202, 22.669], [5.578, 7.939, 23.244], [7.339, 1.144, 20.903], [3.819, 3.636, 20.576], [7.492, 2.611, 14.927], [0.106, 8.906, 19.588], [3.833, 9.125, 23.96], [7.584, 8.824, 19.371], [9.081, 1.534, 22.84], [0.56, 0.222, 18.819], [4.167, 9.932, 13.624], [3.857, 0.586, 18.83], [3.841, 5.497, 21.64], [5.64, 1.737, 19.166], [2.08, 1.538, 22.822], [6.943, 0.554, 16.997], [2.069, 7.032, 21.443], [7.086, 4.55, 18.333], [3.759, 1.143, 20.849], [0.615, 2.05, 15.782], [0.509, 9.833, 16.893], [2.066, 2.63, 21.039], [5.591, 4.511, 22.137], [7.435, 5.586, 16.55], [0.32, 0.2, 22.667], [5.571, 7.031, 21.438], [3.83, 6.684, 23.381], [10.048, 8.755, 12.061], [0.326, 9.12, 23.969], [5.754, 5.879, 13.614], [7.183, 0.332, 18.867], [7.32, 9.123, 23.969], [3.973, 1.246, 16.947], [2.09, 4.508, 22.139], [0.331, 6.68, 23.387], [7.341, 3.66, 20.368], [7.346, 5.495, 21.64], [0.308, 3.544, 20.584], [3.301, 8.372, 12.497], [5.654, 0.637, 14.276], [5.58, 9.603, 22.108], [3.922, 4.794, 13.916], [0.451, 1.043, 20.84], [0.553, 0.075, 15.025], [9.207, 7.553, 19.479], [5.554, 2.593, 21.024], [2.077, 7.934, 23.249], [2.138, 7.11, 17.551], [2.001, 1.737, 18.747], [2.36, 4.251, 17.407], [9.084, 7.027, 21.442], [9.074, 9.598, 22.123], [2.491, 2.561, 16.51], [9.217, 3.493, 15.782], [7.596, 1.378, 13.26], [4.831, 8.608, 14.839], [9.876, 5.816, 15.549], [1.408, 7.392, 12.674], [3.611, 8.75, 10.575], [7.931, 7.061, 12.86], [9.354, 7.348, 17.446], [0.652, 7.639, 16.415], [2.442, 9.652, 19.062], [7.52, 9.855, 12.32], [7.896, 7.826, 15.341], [5.229, 4.261, 17.964], [5.837, 1.686, 15.853], [9.157, 1.057, 19.093], [5.751, 7.106, 15.49], [2.247, 5.641, 13.492], [1.93, 7.704, 19.504], [3.677, 3.159, 15.07], [0.312, 8.418, 14.543]]}, "structure_after_r2SCAN": {"cell_angstrom": [10.5, 10.5, 29.0], "elements": "Si O Si O O O O Si Si Si O Si Si O O O O O Si O O O Si Si O O Si O O Si Si O Si O O O O O Si O O Si O O O O O Si Si O O O O Si Si O O O O O O Si Si O O O O Si O Si O O O Hf Hf O Hf Hf O Hf Hf O O O O O O O O O Hf Hf Hf O O O O O O O Hf Hf Hf Hf O O O O Hf O O O Hf O O Hf O O O O O Hf O O O O O Hf O O O O Hf O Hf Hf Hf Hf O O O O O Hf Sm Sc O O Sm Sc O O Sc O O O O Sc O Sc O Sc O O", "tags": "11111001000011011001110101010110000100111000010100101100000111001011101122211121121121111122211112121112121211111212221211212212111211111211122111111111111111111111", "positions_angstrom": [[7.243, 6.948, 9.824], [9.234, 0.124, 14.213], [1.751, 4.401, 10.569], [3.43, 1.286, 11.999], [7.249, 0.408, 9.802], [4.228, 0.771, 5.978], [3.615, 0.023, 8.333], [9.917, 5.772, 9.886], [8.544, 1.323, 6.094], [1.654, 8.799, 6.598], [7.317, 7.693, 6.075], [6.32, 3.353, 6.13], [6.973, 5.849, 12.425], [7.126, 3.275, 9.968], [10.498, 6.438, 8.519], [6.368, 6.126, 10.929], [8.795, 6.818, 10.31], [3.289, 8.769, 6.429], [4.272, 9.977, 6.948], [6.839, 8.478, 10.031], [0.81, 0.552, 12.086], [8.642, 3.272, 17.608], [1.027, 1.058, 5.81], [5.79, 3.237, 9.104], [3.034, 5.487, 7.995], [4.658, 2.388, 9.917], [7.544, 6.204, 6.718], [0.712, 5.672, 10.931], [8.376, 9.32, 7.958], [4.769, 2.25, 11.558], [8.304, 3.49, 11.047], [3.107, 3.1, 7.104], [0.102, 6.146, 6.94], [7.594, 2.522, 5.546], [7.888, 10.376, 5.678], [8.851, 2.225, 11.841], [9.104, 5.886, 6.411], [1.35, 9.315, 8.14], [1.922, 1.551, 11.431], [9.836, 10.423, 9.853], [9.371, 4.264, 10.031], [2.081, 4.222, 7.64], [1.308, 1.248, 7.415], [0.946, 4.78, 6.632], [2.177, 1.953, 5.031], [1.591, 3.133, 11.565], [8.712, 1.345, 7.738], [6.671, 9.846, 10.912], [7.343, 9.203, 6.678], [6.665, 4.953, 6.138], [6.16, 1.608, 11.908], [1.139, 9.95, 5.551], [5.11, 9.827, 11.35], [3.998, 5.712, 9.263], [8.544, 0.18, 8.862], [5.803, 9.532, 7.07], [6.145, 2.661, 7.609], [0.892, 7.412, 6.29], [7.179, 6.339, 8.297], [7.855, 4.5, 12.266], [1.425, 3.828, 9.081], [0.268, 9.822, 11.051], [2.012, 0.276, 8.526], [4.918, 3.121, 5.293], [3.166, 5.165, 10.578], [10.025, 1.533, 5.449], [1.886, 1.077, 9.888], [8.749, 6.567, 16.052], [5.227, 4.733, 8.943], [3.613, 2.255, 5.804], [4.268, 7.269, 9.443], [1.599, 8.986, 10.642], [2.205, 9.446, 22.0], [9.211, 7.775, 23.13], [0.472, 5.338, 21.521], [0.43, 6.108, 19.623], [9.258, 2.271, 20.787], [8.741, 8.725, 13.538], [9.22, 4.349, 22.027], [3.875, 5.521, 17.535], [5.89, 7.623, 19.303], [7.462, 6.53, 23.258], [4.544, 3.637, 12.302], [5.599, 6.975, 17.514], [5.709, 1.383, 22.704], [3.989, 6.324, 19.542], [7.508, 6.042, 19.485], [4.261, 5.796, 15.623], [2.535, -0.134, 14.392], [5.367, 9.494, 18.983], [3.952, 0.047, 22.537], [7.453, 0.047, 22.548], [5.708, 7.783, 23.123], [7.46, 0.994, 20.788], [3.95, 3.489, 20.452], [7.493, 2.584, 14.829], [0.22, 8.769, 19.479], [3.963, 8.969, 23.84], [7.723, 8.687, 19.242], [9.212, 1.379, 22.72], [0.684, 0.08, 18.714], [4.271, 9.837, 13.544], [3.984, 0.432, 18.726], [3.972, 5.342, 21.52], [5.758, 1.602, 19.052], [2.21, 1.383, 22.702], [7.044, 0.488, 16.893], [2.2, 6.876, 21.323], [7.217, 4.404, 18.199], [3.889, 0.996, 20.738], [0.766, 1.967, 15.666], [0.635, 9.75, 16.789], [2.194, 2.479, 20.918], [5.722, 4.355, 22.017], [7.629, 5.472, 16.435], [0.45, 0.045, 22.547], [5.702, 6.875, 21.317], [3.961, 6.528, 23.26], [10.035, 8.739, 11.994], [0.457, 8.965, 23.848], [5.836, 5.763, 13.59], [7.3, 0.201, 18.736], [7.451, 8.968, 23.848], [4.069, 1.113, 16.863], [2.221, 4.353, 22.018], [0.462, 6.524, 23.267], [7.461, 3.514, 20.237], [7.476, 5.339, 21.52], [0.434, 3.392, 20.472], [3.389, 8.279, 12.423], [5.7, 0.599, 14.22], [5.71, 9.448, 21.988], [4.007, 4.693, 13.892], [0.58, 0.895, 20.726], [0.644, 0.019, 14.917], [9.336, 7.404, 19.368], [5.684, 2.439, 20.909], [2.207, 7.778, 23.128], [2.267, 7.009, 17.446], [2.123, 1.61, 18.646], [2.474, 4.137, 17.384], [9.214, 6.872, 21.322], [9.205, 9.442, 22.002], [2.597, 2.45, 16.482], [9.338, 3.46, 15.591], [7.61, 1.332, 13.211], [4.986, 8.52, 14.734], [10.02, 5.837, 15.37], [1.442, 7.301, 12.624], [3.638, 8.747, 10.523], [7.952, 7.044, 12.854], [9.516, 7.252, 17.343], [0.79, 7.584, 16.306], [2.551, 9.524, 18.977], [7.533, 9.82, 12.302], [7.982, 7.788, 15.319], [5.38, 4.097, 17.735], [5.879, 1.667, 15.791], [9.281, 0.934, 18.992], [5.872, 7.005, 15.407], [2.313, 5.503, 13.492], [2.05, 7.57, 19.396], [3.824, 3.06, 15.062], [0.347, 8.396, 14.466]]}, "notes_on_the_results": {"known_limit": "Where our DFT code holds a lanthanide's 4f shell in the core, it uses pslibrary's PAW files with an added f projector. That projector was set by agreement with VASP, so a repeat in VASP isn't wholly independent. "}, "run_times": ["melt and quench of 2 cells with the learned potential PET-MAD, 64 runs (164 atoms): 2,531 to 5,647 s each on 4 vCPUs (AMD EPYC, Intel Xeon).", "r²SCAN relaxation in our DFT code, 128 runs (164 atoms): 131 to 772 s each on 16 vCPUs (AMD EPYC, Intel Xeon).", "HSE06 single point in our DFT code, 4 runs (164 atoms): 539 to 1,003 s each on 16 vCPUs (AMD EPYC, Intel Xeon)."]}